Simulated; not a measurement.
{"formula": "FeBr3", "space_group": "R-3", "property": "band gap and magnetic moments under pressure", "method": {"name": "r²SCAN+U+rVV10 (U = 2.5 eV on Fe), from cells of slightly less and more volume with the shape and atoms relaxed, at 0 K", "program": "dft", "known_error": "In our tests of r²SCAN on nine mostly stiff crystals without moments, the gap's dE/d ln V was on average 1.0 eV from the measured one and its dE/dP 7 meV per GPa, though a soft crystal's error per GPa can be many times that, and those tests say nothing of a magnet's slopes."}, "notes": ["Its molecules, chains or layers are only weakly bound to one another, so the modulus, and any slope per GPa, is rough.", "The remaining notes are on the crystal's structure and ground state.", "In our tests on five chlorides and bromides, the gap in r²SCAN with a U was up to 1.5 eV too narrow.", "r²SCAN+U+rVV10 can choose the wrong magnetic order, or give one to a crystal that really has none."], "caution": "Some of these results are doubtful; see the notes after them.", "structure": {"cell": {"a": 6.43, "c": 18.416}, "sites": [["Fe", "6c", 0, 0, 0.1664], ["Br", "18f", 0.0009, 0.3529, 0.4202]], "relaxed_in": "r²SCAN+U+rVV10 (U = 2.5 eV on Fe)", "starting_structure": "a calculated one from the Materials Project"}, "values": {"gap_slope_with_pressure_meV_per_GPa": -39.7, "gap_slope_with_log_volume_eV": 0.69, "least_direct_gap_slope_with_log_volume_eV": 1.01, "log_moment_slope_with_log_volume": 0.07, "hydrostatic_bulk_modulus_GPa": 17.3}, "ground_state": {"method": "r²SCAN+U+rVV10", "program": "dft", "energy_above_hull_meV_per_atom": 0, "band_gap_eV": 1.72, "magnetic_order": "antiferromagnetic"}, "notes_on_the_results": {"notes": ["With 2% less and more volume (steps of 0.02 in ln V), and the shape and atoms relaxed, in the same magnetic order, the pressure changes by +0.38 and −0.32 GPa, which is a bulk modulus of 17.3 GPa. Each 1% of volume changes a by 0.21% and c by 0.58%.", "The r²SCAN+U+rVV10 gap changes by −14 meV when squeezed and by +13 meV when stretched, so dE/d ln V is 0.69 eV and dE/dP is −39.7 meV per GPa.", "The least direct gap changes by −21 meV when squeezed and by +20 meV when stretched, so its dE/d ln V is 1.01 eV and its dE/dP is −58.3 meV per GPa.", "The integral of the spin density's size, which is 1.24 μB per atom, changes by −0.14% when squeezed and by +0.13% when stretched, so d ln m/d ln V is 0.07.", "A slope of under 1 eV in the volume is within the method's error, so even its sign is unsure."]}, "run_times": {"this_property": ["r²SCAN+U+rVV10 relaxation in a fixed cell, 5 runs (16 atoms, 100 k-points, spin-polarised): from 14 s (1 step) to 17 s (3 steps) on 16 vCPUs (AMD EPYC), summing to 78 s.", "r²SCAN+U+rVV10 single point with band energies, 3 runs (16 atoms, 100 k-points, bands at 34 k-points, spin-polarised): 16 to 20 s each on 16 vCPUs (AMD EPYC), summing to 53 s.", "Together these used 35 vCPU-minutes."]}}